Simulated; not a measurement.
{"formula": "Sc3Mg", "space_group": "Immm", "property": "optical response and colour of a metal", "method": {"name": "r²SCAN", "program": "dft", "known_error": "In our tests on 21 metals, its reflectance near 633 nm missed the measured one by 4 percentage points in the median, but by 19 to 28 in copper, TiN and AuAl₂, and in an earlier test by 38 in VN."}, "notes": ["The spectrum is that of independent particles, without local fields or spin–orbit coupling. The free electrons' damping isn't calculated, but taken as 0.1 eV. The transitions between bands are smeared by 0.1 eV, and their lifetimes, which would smooth peaks and dips, are left out.", "A reflectance is a flat surface's at normal incidence, and the colour is that of its mirror reflection in daylight. They and ε are means over polarisations. The film is free-standing and has that mean ε, and the sunlight is AM1.5G. The sphere is far smaller than the wavelength, and a value for a range is a mean over photon energy.", "The lowest plasmon is taken as the first energy at which ε₁ rises through zero with an ε₂ under 2, or under 5 if that zero is sharp. The strongest peak of energy loss can lie far higher."], "caution": "The crystal's structure or ground state is in some doubt; see the notes after the results.", "values": {"unscreened_plasma_energy_of_free_electrons_eV": 2.56, "least_unscreened_plasma_energy_over_polarisations_eV": 2.2, "polarisation_of_plasmon_and_onset": "along a", "lowest_plasmon_eV": 5.96, "interband_onset_eV": null, "reflectance_percent": {"450 nm": 50, "550 nm": 59, "633 nm": 60, "650 nm": 60}, "permittivity_at_633_nm": {"ε1": -7.1, "ε2": 18}, "interband_ε2": {"0.5 eV": 64, "0.75 eV": 37, "1 eV": 23, "1.25 eV": 18, "1.5 eV": 24, "2 eV": 17, "3 eV": 6.9, "5 eV": 4.5}, "plasmonic_quality_−ε1/ε2_at_633_nm": 0.4, "colour_CIELAB": {"L*": 81, "a*": -3, "b*": 8, "C*": 9}, "sunlight_absorbed_by_an_opaque_piece_percent": 42, "daylight_through_a_10_nm_film_percent": 30, "width_of_hyperbolic_range_eV": 0.0, "absorption_of_a_small_sphere_in_water_um2_per_um3": {"400 to 700 nm": 26, "700 to 1350 nm": 6.4}, "mean_interband_ε2_from_800_to_2500_nm": 30}, "structure": {"cell": {"a": 3.643, "b": 5.013, "c": 10.525}, "sites": [["Sc", "2a", 0, 0, 0], ["Sc", "4j", 0.5, 0, 0.2668], ["Mg", "2c", 0.5, 0.5, 0]], "relaxed_in": "r²SCAN", "starting_structure": "a calculated one from the Alexandria database"}, "ground_state": {"method": "r²SCAN", "program": "dft", "energy_above_hull_meV_per_atom": 43, "magnetic_order": "none"}, "notes_on_the_results": {"notes": ["The free electrons' plasma energy is 2.56 eV (2.9 along a, 2.2 along b and 2.5 along c). The plasmon is given for light polarised along a, where the crystal conducts best. That polarisation's ε₁ first rises through zero at 1.19 eV, but with an ε₂ of 17 that is too damped to count as a plasmon. The lowest zero that is sharp, or has little loss, is the plasmon at 5.96 eV. By axis, the lowest plasmons are: 5.96 eV (a zero at 1.19 eV is too damped) along a, 6.09 eV (a zero at 0.18 eV is too damped) along b and 5.77 eV (a zero at 1.59 eV is too damped) along c.", "Up to 8 eV, the mean ε₂ of the transitions between bands has local peaks of 26 at 1.6 eV, 7.5 at 5.4 eV and 9.2 at 6.4 eV. For light polarised along a, the ε₂ of the transitions between bands is already over 1 at 0.3 eV, the lowest energy that is looked at, so no onset is given. A clear window, in which it stays under 1 just above the plasmon, is looked for only where the plasmon lies under 5 eV.", "At 633 nm, depending on the polarisation, it reflects 56% along a, 66% along b and 59% along c, a contrast of 10 points.", "Between 0.5 and 5 eV, a small sphere of it in water absorbs with its most prominent peak at 4.44 eV, where its cross-section for each volume is 97 μm² per μm³ and ε is −2.6 + 3.7i for the polarisation that absorbs most. The sphere's plasmon needs ε₁ near −3.5 and a small ε₂.", "From 1.05 eV to 1.79 eV, ε₁ is negative for one polarisation and positive for another, and that is the widest of several such stretches. But to count as hyperbolic it has to be larger in size than ε₂ in both, and no such range is 0.05 eV wide. Within that stretch it comes nearest at 1.29 eV, where ε is 3.6 + 17i along a, 9.0 + 24i along b and −5.2 + 14i along c.", "The remaining notes are on the crystal's structure and ground state.", "Another structure of this formula, one from Alexandria in space group P4/mmm, lies 20 meV per atom below the crystal."]}, "run_times": {"this_property": ["r²SCAN single point with independent-particle optics (4 atoms, 576 k-points, 66 bands, k·p interpolation between the k-points): 60 s on 4 vCPUs (Intel Xeon)."]}}